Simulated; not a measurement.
{"formula": "BaLaAuTeSe2", "space_group": "Cmcm", "property": "large polarons", "method": {"name": "r²SCAN+rVV10, by Fröhlich's model and Feynman's solution of it, from the band masses, the Born charges and the vibrations at Γ, with the response to a field in r²SCAN", "program": "dft", "known_error": "In our tests on six simple semiconductors and halides, the electrons' coupling lay within 20% of the value that follows from measurements in five (listed by Devreese, arXiv:cond-mat/0004497) and was half of it in CuCl (whose measured phonon we took from memory), and holes, edges of d or f bands and compounds of Pb, Bi or Po weren't tested."}, "notes": ["Spin–orbit coupling is left out. Where an edge is made of the levels of Au or Te or Se, other than s levels, it can change that carrier's mass severalfold, and the other values change with the mass.", "Masses are in electron masses, at the polar phonons' energy from each band edge, and α is the Fröhlich coupling. The model leaves out short-range forces, which can trap a carrier whatever its α.", "Here k is in the reciprocal vectors of the cell that is given.", "The remaining notes are on the crystal's structure and ground state.", "The gap in r²SCAN+rVV10 is typically 20 to 30% too narrow, by our tests."], "caution": "Some of these results are doubtful; see the notes after them.", "values": {"electron_frohlich_coupling": null, "electron_polaron_binding_meV": null, "electron_polaron_mass_m_e": null, "hole_frohlich_coupling": null, "hole_polaron_binding_meV": null, "hole_polaron_mass_m_e": null, "mean_longitudinal_polar_phonon_meV": null}, "structure": {"cell": {"a": 4.371, "b": 14.642, "c": 11.563}, "sites": [["Ba", "4c", 0, 0.2272, 0.25], ["La", "4a", 0, 0, 0], ["Au", "4c", 0, 0.5272, 0.25], ["Te", "4c", 0, 0.9084, 0.25], ["Se", "8f", 0, 0.3656, 0.5664]], "relaxed_in": "r²SCAN+rVV10", "starting_structure": "a calculated one from the Open Quantum Materials Database"}, "ground_state": {"method": "r²SCAN+rVV10", "program": "dft", "energy_above_hull_meV_per_atom": 62, "magnetic_order": "none"}, "notes_on_the_results": {"notes": ["A polar vibration is so soft that the coupling depends on small errors in the forces. The lowest polar one lies at 23 cm⁻¹, and its kinetic energy is 32% La, 30% Ba, 21% Te and 17% Se. Adding (2.5 meV)² to the square of each vibration's energy changes the coupling by more than our limit of 8%.", "ε∞ is 7.22 and ε₀ is 16.0, and 1/ε∞ − 1/ε₀, as a mean over directions, is 0.0752. The longitudinal polar modes that screen most lie between 12 and 22 meV. Of all this, only ε∞ counts as a value.", "Electrons, at a point near k = (0, 0.67, 0): the conductivity mass is 0.68, and α uses ⟨√m⟩² = 0.70. Summed over the polar modes, α is 1.84, and with a mean phonon of 17 meV the length √(ħ/2mω) is 17.7 Å. The polaron is bound by 32.6 meV, and its mass is 0.97. None of these numbers for the electrons counts as a value, since they rest on that soft vibration.", "Holes, at Γ: the conductivity mass is 0.47, and α uses ⟨√m⟩² = 0.66. Summed over the polar modes, α is 1.81, and with a mean phonon of 17 meV the length √(ħ/2mω) is 18.3 Å. The polaron is bound by 31.8 meV, and its mass is 0.77. With the band's anisotropy, the coupling is taken to add to the polaron's mass as α = 2.51 would in a round band. By direction and band, the masses run from about 0.19 to 3.3 or more, so one mass stands for them only roughly. None of these numbers for the holes counts as a value, since they rest on that soft vibration.", "With so narrow a calculated gap, ε∞ and a light band's mass can be far off, and the polarons' values with them."]}, "run_times": {"this_property": ["r²SCAN+rVV10 finite-difference Γ-point phonons with their ground state (12 atoms, 80 k-points): 2.3 min on 16 vCPUs (AMD EPYC).", "r²SCAN DFPT permittivity and Born charges with their ground state (12 atoms, 80 k-points, further k-points of its own for the field's response): 63 s on 16 vCPUs (AMD EPYC).", "r²SCAN+rVV10 single point with band energies, 2 runs (12 atoms, 24 k-points): 9 s (bands at 56 k-points) and 13 s (bands at 99 k-points) on 16 vCPUs.", "r²SCAN+rVV10 single point with band energies (12 atoms, 24 k-points, bands at 1 k-point): 13 s on 4 vCPUs (Intel Xeon).", "Together these used 61 vCPU-minutes."]}}